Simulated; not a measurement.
{"formula": "SrScSn", "space_group": "P4/nmm", "property": "orbital make-up of the electronic states", "method": {"name": "r²SCAN, with Löwdin's projections of the states", "program": "our DFT code", "known_error": "In our tests on 61 crystals, our DFT code and VASP agreed within 0.05 eV on a centre and 1 point on a share nine times in ten, but another choice of orbitals often changes a share by 10 to 60% of itself, and typically moves a centre by 0.1 eV, or by 0.3 for an early metal's d and 0.7 for a metal's p."}, "notes": ["Our DFT code projects the states on free atoms' orbitals, made orthogonal by Löwdin's method, and our own script averages over energy, so counts and shares are approximate.", "A shell's centre is the mean energy of the middle 80% of its filled states, over all its element's atoms, and its marks are the means around their 10% and 90% points. Its count includes its share of the bonds, so a formally empty shell has one too.", "Energies are from the Fermi level, and states are counted down to −17 eV. A shell may have gaps between its marks, so its centre is a mean and needn't be a level. Weight in a distant band can pull a mark far out, and the centre too.", "Densities of states are of both spins, and are converged to about 5%, except beside narrow peaks and in dips. Those at the Fermi level are averaged over about 0.1 eV, so beside a steep edge they take in its tail.", "The rest of the states lies in shells that aren't named, such as most elements' outer s, or in no orbital, as between the atoms. Most metals' empty p shells aren't projected on, so their neighbours' counts and shares take in part of that weight.", "The empty d shell of Sr is projected on for the shares, and not for the counts.", "The d shells of Sr and Sc are wide enough to take in part of the neighbours' states, so their weight in the filled states and at the Fermi level can be too high.", "These states are calculated without spin–orbit coupling, which would split Sn 5p.", "The remaining notes are on the crystal's structure and ground state.", "r²SCAN can give a metal moments that are too large, or that the real one lacks, and can choose the wrong order."], "caution": "The crystal's structure or ground state is in some doubt; see the notes after the results.", "structure": {"origin_choice": 2, "cell": {"a": 4.756, "c": 8.34}, "sites": [["Sr", "2c", 0.25, 0.25, 0.347], ["Sc", "2a", 0.75, 0.25, 0], ["Sn", "2c", 0.25, 0.25, 0.7737]], "relaxed_in": "r²SCAN", "starting_structure": "a calculated one from the Alexandria database"}, "values": {"filled_shells": {"Sc 3d": {"electrons_per_atom": 1.8, "centre_eV": -1.3, "lower_mark_eV": -4.0, "upper_mark_eV": -0.3}, "Sn 5s": {"electrons_per_atom": 1.6, "centre_eV": -7.3, "lower_mark_eV": -7.8, "upper_mark_eV": -5.9}, "Sn 5p": {"electrons_per_atom": 4.0, "centre_eV": -1.84, "lower_mark_eV": -3.1, "upper_mark_eV": -1.0}}, "states_at_the_fermi_level_per_eV_per_atom": 0.15, "mean_states_per_eV_per_atom_in_ranges_from_the_fermi_level": {"−1.5 to 0 eV": 0.68, "−0.3 to 0 eV": 0.3, "0 to 0.3 eV": 0.41, "0 to 1.5 eV": 0.97}, "shares_at_the_fermi_level_percent": {"Sc 3d": 62, "Sr 4d": 22, "Sn 5p": 8, "the rest": 7}, "states_at_the_fermi_level_per_eV_per_atom_of_its_element": {"Sr 4d": 0.098, "Sc 3d": 0.27, "Sn 5s": 0.001, "Sn 5p": 0.037}}, "ground_state": {"method": "r²SCAN", "program": "our DFT code", "energy_above_hull_meV_per_atom": 0, "magnetic_order": "ferromagnetic", "kind_of_order_is_decided_in_this_method": false}, "notes_on_the_results": {"notes": ["Within 1.5 eV of the Fermi level the density of states, per eV and atom and averaged over about 0.1 eV, is highest (1.71) at −1.45 eV. It stays above half of that from −1.83 to −1.12 eV, which reaches beyond those 1.5 eV. Within 1.5 eV of the Fermi level it is lowest (0.13) at −0.05 eV.", "The remaining notes are on the crystal's structure and ground state.", "The magnetic order is undecided, since the lowest states are too close to rank with confidence."]}, "run_times": {"this_property": ["Our DFT code, r²SCAN single point with density of states, 2 runs (6 atoms, 320 k-points, 1,568-point k-mesh for the density of states, spin-polarised): 22 to 27 s each on 16 vCPUs (AMD EPYC).", "Of these, the runs added for the analysis of the shells (methods run: r²SCAN) used 5.9 vCPU-minutes.", "Of these, the runs added for the analysis of the Fermi level (methods run: r²SCAN) used 7.2 vCPU-minutes.", "A calculation may also rest on runs that weren't added for it."]}}